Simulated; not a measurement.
{"material": "amorphous SiO₂/largely crystalline HfO₂ with an oxide layer of Eu", "family": "dipole layers between amorphous silica and largely crystalline hafnia", "design": {"dopant": "Eu", "codopant": null, "share": 50}, "added_cations_1e14_per_cm2": {"Eu": 7.26}, "method": "Learned potentials made this structure. NEP89 quenched the two films, and PET-MAD relaxed them, and then, with every mass set to 25 u, melted the middle of the stack at 5000 K, held it at 3200 K for 4.5 ps, cooled it to 1400 K in 9 ps and then to 100 K, and relaxed it. r²SCAN in VASP at 420 eV (PAW, Γ point, dipole correction) then relaxed it for up to 12 steps, towards 0.12 eV/Å. Atoms tagged 0 stayed where the potentials put them, and those tagged 2 moved as one body. A threshold shift is the vacuum step of a blank, which is the same stack with a layer of HfO₂, less this stack's. The learned potential is poor for open 4f shells, so it melted Y in place of Eu, and only the DFT relaxation tells the two apart. There Eu is trivalent, with its 4f electrons held in the core, so their levels are left out of the gap. Our DFT code has no PAW file of Eu, Gd or Yb with 4f in the core, so VASP calculated these cells. The undoped ones are our DFT code's.", "check_against_measurements": "This method missed its check: for six elements, differences between mean shifts were 0.32 V off, where 0.25 was allowed and predicting no change gives 0.44. That supports a large change's direction, and not its size. The other quantities are unchecked. No measured shift was compared for Eu.", "limits": "There is no silicon channel, gate metal or fixed charge, and the layer was put at the interface by hand. The potentials have no explicit long-range electrostatics. PET-MAD's energies favour large dipoles more than r²SCAN's do, so it probably exaggerates differences between layers. The slab's free faces can set its gap. The melt's height is fixed by an assumed volume for each oxide, which the added thickness mostly repeats.", "note": "This is one small glass. Its step scatters from glass to glass by 0.6 to 1.2 V, depending on the layer, so only the mean of many is a prediction. A state's shares are of its weight inside VASP's PAW spheres, and another division would give other shares.", "zero_of_the_shifts": "The blank only adds HfO₂ to HfO₂, which should shift nothing, yet its vacuum step lies 0.26 ± 0.05 V from that of the stack with no layer, for an unknown cause. So the zero of these shifts is unsure by about that much, and those from the blank were mostly more negative than the measured ones.", "threshold_shift_of_all_cells_V": {"mean": -0.406, "standard_error": 0.071, "cells": 128, "mean_from_the_stack_with_no_layer": -0.141}, "r2SCAN": {"vacuum_step_hafnia_less_silica_eV": -1.24, "slab_gap_eV": 4.252, "highest_filled_state_shares": {"O": 0.9, "Si": 0.0, "Hf": 0.07, "Eu": 0.03}, "lowest_empty_state_shares": {"O": 0.13, "Si": 0.0, "Hf": 0.86, "Eu": 0.01}, "threshold_shift_V": -0.404, "largest_force_left_eV_per_angstrom": 0.65, "dopants": {"Eu": {"effective_coordination_number": 5.52, "oxygen_bond_angstrom": 2.324, "share_of_its_oxygens_on_Si": 0.43, "share_of_its_oxygens_on_Hf": 0.57}}, "Si_O_Si_bridges": 42, "oxygens_on_one_Si": 12, "O_O_bonds": 0}, "structure_from_the_learned_potentials": {"cell_angstrom": [10.5, 10.5, 29.0], "elements": "O O O O O O Si Si Si O O O Si O Si Si Si Si O O O O O Si O O O Si O O Si O O O Si O O O Si O O Si O O O O O Si Si O Si O O O O O Si O O Si O Si O Si Si Si O O Si O O O O Hf Hf O Hf Hf O O Hf O O O Hf O O O O O O O Hf O Hf O O O O O Hf Hf O O O Hf Hf Hf O Hf O Hf O O O Hf O Hf O O O O O Hf O O O O O Hf O O Hf O Hf O O O Hf O O Hf Hf O O Eu O O O O Eu O Eu Eu Eu Eu O O Eu O O Eu O O", "tags": "11001100000011010001100001110101101101101100000100001011100001010101011112222112122221212122212121222122211211112112121221211112221211111111221211111111111111111111", "positions_angstrom": [[3.091, 4.401, 9.84], [6.455, 10.394, 13.009], [2.245, 6.961, 5.832], [9.739, 0.756, 5.046], [2.445, 8.842, 11.879], [8.923, 3.002, 10.667], [4.377, 3.445, 6.614], [8.325, 4.834, 6.394], [2.793, 5.748, 6.761], [3.972, 4.904, 5.982], [1.731, 2.239, 8.684], [9.006, 8.667, 5.374], [7.282, 0.724, 14.158], [7.53, 7.138, 13.358], [6.05, 4.673, 8.622], [10.069, 10.146, 14.124], [5.438, 9.182, 6.45], [8.047, 7.608, 6.171], [8.058, 1.578, 6.817], [6.461, 2.07, 11.494], [3.232, 6.74, 10.731], [2.16, 9.079, 7.583], [0.265, 2.458, 6.622], [9.608, 6.411, 8.405], [4.755, 3.789, 8.174], [6.885, 3.594, 9.5], [4.893, 7.807, 12.452], [0.848, 9.018, 11.487], [3.973, 8.956, 5.775], [10.08, 4.856, 12.131], [6.451, 1.424, 6.694], [0.187, 0.212, 15.534], [4.306, 1.394, 12.568], [10.213, 9.863, 7.253], [9.716, 4.464, 10.613], [0.539, 4.228, 9.737], [1.187, 9.284, 5.176], [5.398, 5.841, 9.512], [5.54, 0.672, 11.905], [9.506, 5.06, 7.507], [9.121, 5.827, 9.869], [3.307, 7.505, 12.152], [5.422, 9.258, 8.093], [1.712, 4.614, 7.233], [3.032, 2.526, 6.5], [6.487, 8.022, 6.044], [5.645, 2.652, 5.982], [3.733, 5.854, 9.516], [9.346, 2.083, 5.956], [3.34, 6.514, 8.073], [2.411, 8.58, 6.047], [6.914, 4.845, 7.241], [8.84, 0.688, 13.756], [8.411, 7.38, 7.78], [0.669, 9.376, 9.837], [0.367, 10.078, 12.679], [1.86, 3.314, 9.985], [0.404, 7.352, 8.176], [8.251, 6.157, 5.457], [1.647, 2.975, 7.255], [6.047, 0.08, 5.891], [5.934, 7.006, 13.44], [5.942, 1.275, 8.227], [7.524, 2.284, 10.243], [10.173, 9.781, 5.632], [6.098, 10.464, 9.136], [8.738, 3.546, 5.473], [5.304, 10.305, 10.534], [0.667, 8.96, 8.197], [7.594, 0.681, 9.735], [0.068, 7.652, 11.81], [6.67, 2.258, 14.264], [3.701, 3.899, 18.38], [1.951, 4.422, 22.422], [8.948, 4.416, 22.428], [0.199, 0.281, 22.13], [0.204, 7.006, 23.523], [7.173, 2.702, 19.785], [6.821, 6.553, 19.13], [7.202, 5.531, 22.143], [0.277, 3.547, 16.345], [7.202, 0.282, 22.137], [5.453, 5.862, 23.954], [0.183, 3.003, 21.939], [3.7, 1.753, 23.523], [1.915, 2.204, 16.338], [1.949, 0.613, 23.94], [8.912, 1.756, 20.041], [5.448, 3.05, 23.907], [1.814, 4.124, 20.251], [1.959, 8.306, 23.886], [3.718, 8.255, 21.935], [0.195, 1.754, 23.522], [7.201, 0.001, 15.632], [3.709, 7.008, 23.522], [2.276, 1.539, 19.35], [8.955, 8.303, 23.9], [2.278, 5.026, 16.666], [1.955, 5.866, 23.946], [1.942, 3.052, 23.889], [5.454, 9.668, 22.418], [10.453, 2.952, 19.797], [8.951, 0.608, 23.948], [3.703, 0.282, 22.128], [5.459, 8.304, 23.898], [7.395, 8.381, 19.719], [5.259, 5.447, 18.501], [5.454, 4.417, 22.431], [9.479, 8.639, 14.537], [3.796, 2.662, 19.958], [3.38, 9.829, 17.903], [3.586, 3.296, 16.307], [5.445, 0.608, 23.946], [5.426, 9.093, 19.865], [0.304, 4.664, 14.716], [7.198, 1.754, 23.53], [7.249, 1.604, 17.984], [8.95, 9.667, 22.421], [8.947, 9.528, 20.348], [8.957, 5.86, 23.952], [3.708, 3.003, 21.942], [4.351, 7.087, 17.529], [3.706, 5.53, 22.138], [3.542, 8.261, 19.364], [7.457, 9.207, 17.87], [5.39, 1.514, 19.729], [8.408, 6.283, 16.609], [8.941, 3.051, 23.906], [7.196, 3.001, 21.945], [1.952, 9.672, 22.415], [8.926, 4.293, 20.224], [0.2, 5.528, 22.137], [2.095, 5.41, 18.661], [1.553, 7.311, 18.81], [8.633, 5.609, 18.432], [9.257, 7.211, 19.408], [2.044, 9.34, 20.32], [7.11, 4.174, 18.288], [1.746, 0.58, 17.693], [5.458, 4.122, 20.294], [0.198, 8.253, 21.937], [7.206, 7.008, 23.529], [0.216, 8.602, 19.755], [7.208, 8.252, 21.94], [9.004, 2.758, 16.146], [5.586, 0.143, 17.872], [1.924, 2.898, 11.522], [2.696, 6.533, 13.345], [5.206, 4.725, 16.449], [0.238, 9.846, 18.176], [9.05, 0.597, 17.214], [5.612, 7.627, 14.954], [3.938, 6.28, 15.436], [1.658, 4.426, 13.045], [6.874, 3.073, 16.355], [9.628, 6.663, 13.368], [0.05, 4.61, 18.166], [5.45, 5.46, 13.511], [7.614, 8.143, 15.75], [3.722, 6.223, 19.689], [4.885, 1.865, 16.637], [5.161, 3.315, 13.032], [0.122, 1.984, 18.017], [3.442, 3.83, 14.376]]}, "structure_after_r2SCAN": {"cell_angstrom": [10.5, 10.5, 29.0], "elements": "O O O O O O Si Si Si O O O Si O Si Si Si Si O O O O O Si O O O Si O O Si O O O Si O O O Si O O Si O O O O O Si Si O Si O O O O O Si O O Si O Si O Si Si Si O O Si O O O O Hf Hf O Hf Hf O O Hf O O O Hf O O O O O O O Hf O Hf O O O O O Hf Hf O O O Hf Hf Hf O Hf O Hf O O O Hf O Hf O O O O O Hf O O O O O Hf O O Hf O Hf O O O Hf O O Hf Hf O O Eu O O O O Eu O Eu Eu Eu Eu O O Eu O O Eu O O", "tags": "11001100000011010001100001110101101101101100000100001011100001010101011112222112122221212122212121222122211211112112121221211112221211111111221211111111111111111111", "positions_angstrom": [[3.036, 4.428, 9.704], [6.697, 10.474, 12.86], [2.245, 6.961, 5.832], [9.739, 0.756, 5.046], [2.451, 9.0, 11.619], [8.854, 2.902, 10.625], [4.377, 3.445, 6.614], [8.325, 4.834, 6.394], [2.793, 5.748, 6.761], [3.972, 4.904, 5.982], [1.731, 2.239, 8.684], [9.006, 8.667, 5.374], [7.35, 1.028, 13.949], [7.356, 7.258, 13.192], [6.05, 4.673, 8.622], [10.057, 10.306, 13.938], [5.438, 9.182, 6.45], [8.047, 7.608, 6.171], [8.058, 1.578, 6.817], [6.205, 2.025, 11.264], [3.07, 6.675, 10.71], [2.16, 9.079, 7.583], [0.265, 2.458, 6.622], [9.608, 6.411, 8.405], [4.755, 3.789, 8.174], [6.918, 3.604, 9.456], [4.881, 7.816, 12.156], [0.819, 8.996, 11.385], [3.973, 8.956, 5.775], [9.704, 4.846, 12.169], [6.451, 1.424, 6.694], [0.477, 0.241, 15.217], [4.282, 1.057, 12.622], [10.213, 9.863, 7.253], [9.559, 4.388, 10.658], [0.563, 4.134, 10.115], [1.187, 9.284, 5.176], [5.372, 5.83, 9.524], [5.553, 0.55, 11.857], [9.506, 5.06, 7.507], [9.141, 5.769, 9.834], [3.283, 7.676, 11.963], [5.422, 9.258, 8.093], [1.712, 4.614, 7.233], [3.032, 2.526, 6.5], [6.487, 8.022, 6.044], [5.645, 2.652, 5.982], [3.715, 5.865, 9.504], [9.346, 2.083, 5.956], [3.34, 6.514, 8.073], [2.411, 8.58, 6.047], [6.914, 4.845, 7.241], [8.956, 1.006, 13.71], [8.411, 7.38, 7.78], [0.554, 9.381, 9.783], [0.251, 10.095, 12.461], [1.938, 3.272, 10.012], [0.404, 7.352, 8.176], [8.251, 6.157, 5.457], [1.647, 2.975, 7.255], [6.047, 0.08, 5.891], [5.789, 6.878, 13.17], [5.942, 1.275, 8.227], [7.43, 2.227, 10.184], [10.173, 9.781, 5.632], [6.099, 10.432, 9.124], [8.738, 3.546, 5.473], [5.307, 10.176, 10.498], [0.667, 8.96, 8.197], [7.586, 0.612, 9.706], [0.238, 7.527, 11.77], [6.61, 2.464, 13.894], [3.314, 4.306, 18.079], [1.481, 4.735, 22.065], [8.478, 4.729, 22.071], [-0.271, 0.594, 21.773], [-0.266, 7.319, 23.166], [6.691, 3.141, 19.403], [6.421, 6.926, 18.834], [6.732, 5.844, 21.786], [-0.047, 3.989, 16.084], [6.732, 0.595, 21.78], [4.983, 6.175, 23.597], [-0.287, 3.316, 21.582], [3.23, 2.066, 23.166], [1.468, 2.656, 15.898], [1.479, 0.926, 23.583], [8.443, 2.124, 19.441], [4.978, 3.363, 23.55], [1.406, 4.309, 19.917], [1.489, 8.619, 23.529], [3.248, 8.568, 21.578], [-0.275, 2.067, 23.165], [7.152, 0.351, 15.422], [3.239, 7.321, 23.165], [2.41, 1.772, 18.539], [8.484, 8.616, 23.543], [1.814, 5.419, 16.492], [1.485, 6.179, 23.589], [1.472, 3.366, 23.532], [4.984, 9.981, 22.061], [9.978, 3.378, 19.451], [8.48, 0.921, 23.591], [3.233, 0.595, 21.771], [4.989, 8.617, 23.541], [6.907, 8.755, 19.403], [4.855, 5.827, 18.219], [4.984, 4.73, 22.074], [9.306, 8.908, 14.367], [3.394, 3.019, 19.595], [2.855, 9.948, 17.437], [3.17, 3.69, 16.026], [4.975, 0.92, 23.589], [4.929, 9.48, 19.659], [0.12, 5.129, 14.48], [6.728, 2.067, 23.173], [6.633, 2.125, 17.587], [8.48, 9.98, 22.064], [8.482, 9.906, 19.991], [8.487, 6.173, 23.595], [3.238, 3.316, 21.585], [4.054, 7.568, 17.379], [3.236, 5.843, 21.781], [3.085, 8.609, 19.076], [6.856, 9.632, 17.62], [5.038, 1.906, 19.517], [8.082, 6.574, 16.258], [8.471, 3.364, 23.549], [6.726, 3.314, 21.588], [1.482, 9.985, 22.058], [8.43, 4.646, 19.902], [-0.27, 5.842, 21.78], [1.654, 5.738, 18.446], [1.094, 7.627, 18.581], [8.206, 5.997, 18.111], [8.797, 7.627, 19.029], [1.576, 9.735, 19.994], [6.673, 4.618, 17.934], [1.333, 0.793, 17.081], [5.042, 4.507, 19.957], [-0.272, 8.566, 21.58], [6.736, 7.321, 23.172], [-0.233, 8.977, 19.408], [6.738, 8.565, 21.583], [8.692, 3.164, 15.968], [4.966, 0.597, 17.608], [2.325, 2.929, 11.532], [2.618, 6.88, 13.209], [4.703, 5.193, 16.205], [-0.176, 10.198, 17.845], [8.541, 1.084, 17.276], [5.368, 7.536, 14.646], [3.38, 6.867, 15.369], [1.49, 4.869, 12.664], [6.484, 3.6, 15.844], [9.445, 6.787, 13.416], [-0.384, 4.974, 17.957], [5.471, 5.32, 12.992], [7.262, 8.518, 15.405], [3.265, 6.57, 19.385], [4.492, 2.274, 16.055], [4.578, 3.211, 12.695], [-0.054, 2.35, 17.789], [3.096, 4.209, 14.112]]}, "run_times": ["melt and quench of 2 cells with the learned potential PET-MAD, 64 runs (164 atoms): 2,331 to 5,099 s each on 4 vCPUs (AMD EPYC, Intel Xeon).", "r²SCAN relaxation in VASP, 128 runs (164 atoms): 930 to 4,250 s each on 16 vCPUs (AMD EPYC, Intel Xeon).", "HSE06 single point in VASP, 4 runs (164 atoms): 1,273 to 1,551 s each on 16 vCPUs (AMD EPYC)."]}